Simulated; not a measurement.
{"formula": "NaInW2O8", "space_group": "P2/c", "property": "effective masses", "method": {"name": "r²SCAN without spin–orbit coupling or phonons, as the bare bands' conductivity masses, averaged over each edge's carriers at 300 K", "program": "The DFT code and BoltzTraP2 26.3.1"}, "notes": ["A carrier's mass is the harmonic mean over directions.", "The distance to the next band is the least at one k-point, among the states within 0.1 eV of the edge.", "Spin–orbit coupling on its heavy atoms can change the masses markedly.", "Values are capped at 50 mₑ. A heavier mass is only rough, and the interpolation's noise can make it far too light.", "Coordinates of k are in the reciprocal axes of the conventional cell.", "The remaining notes are on the crystal's structure and ground state.", "In a wide-gap oxide of Ti, V, Nb, Ta, Mo or W, the gap in r²SCAN is typically 0 to 15% below the measured edge of absorption, by our tests."], "caution": "Some of these results are doubtful; see the notes after them.", "values": {"electron_mass_mₑ": 5.9, "electron_masses_by_direction_mₑ": {"along b": 3.4, "along c": 4.9, "along a": "over 50"}, "electron_density_of_states_mass_mₑ": 10, "effective_density_of_conduction_states_at_300_K_per_cm3": 8.3e+20, "conduction_bottom_at": "zone-boundary point k = (0, 0.5, 0)", "distance_to_the_next_conduction_band_eV": 0.03, "hole_mass_mₑ": 4.5, "hole_masses_by_direction_mₑ": {"normal to the ab plane": 2.0, "along b": 8.1, "along a": 23}, "hole_density_of_states_mass_mₑ": 7.6, "effective_density_of_valence_states_at_300_K_per_cm3": 5.3e+20, "valence_top_at": "near k = (0.38, 0, −0.28)", "distance_to_the_next_valence_band_eV": 0.04}, "structure": {"cell": {"a": 10.077, "b": 5.835, "c": 5.037, "beta": 90.96}, "sites": [["Na", "2e", 0, 0.1829, 0.25], ["In", "2f", 0.5, 0.1859, 0.25], ["W", "4g", 0.2545, 0.3213, 0.7529], ["O", "4g", 0.1405, 0.1298, 0.621], ["O", "4g", 0.1652, 0.4063, 0.059], ["O", "4g", 0.3663, 0.3949, 0.4506], ["O", "4g", 0.3823, 0.1237, 0.8959]], "relaxed_in": "r²SCAN", "starting_structure": "a measured one from the Crystallography Open Database"}, "ground_state": {"method": "r²SCAN", "program": "dft", "energy_above_hull_meV_per_atom": 0, "magnetic_order": "none"}, "notes_on_the_results": {"notes": ["Electrons, whose edge lies at the zone-boundary point k = (0, 0.5, 0): 3.37 mₑ along b, 4.88 along c and 150 along a, with a harmonic mean of 5.90. Their density-of-states mass, with all bands and valleys, is 10.3 mₑ. At the edge's own wavevector, the next band lies 0.26 eV higher. Among the states within 0.1 eV of the edge, that vertical distance falls to about 0.03 eV."], "on_the_method": {"known_error": "We have no test on bands as narrow as its electrons' and holes', whose masses depend strongly on the functional, and whose real carriers often hop as small polarons."}}, "run_times": {"this_property": ["r²SCAN single point with band energies, 6 runs (24 atoms, 36 k-points): from 12 s (bands at 47 k-points) to 33 s (bands at 320 k-points) on 16 vCPUs (AMD EPYC), summing to 2.1 min.", "r²SCAN single point with band energies (24 atoms, 36 k-points, bands at 2 k-points): 13 s on 4 vCPUs (AMD EPYC).", "BoltzTraP2, band interpolation and Boltzmann transport (24 atoms, 12 bands, 623 irreducible k-points): 25 s on 4 vCPUs (Intel Xeon).", "Together these used 36 vCPU-minutes."]}}